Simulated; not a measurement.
{"formula": "Mg2PdH4", "space_group": "C2/c", "property": "spin–orbit splittings at the band edges", "method": {"name": "r²SCAN with spin–orbit coupling", "program": "dft", "known_error": "In our tests on 11 semiconductors with no atom heavier than tellurium, r²SCAN's split-off energies were typically 5% under the measured ones (in Carrier and Wei, arXiv:cond-mat/0403409), while its gaps are usually too narrow, and its spin splittings have had only one test against measurement (Sakano et al., arXiv:1205.3005)."}, "notes": ["The bands, and so the gap, were made self-consistent with spin–orbit coupling, with no atom moved.", "The crystal has an inversion, which with time reversal keeps every level twofold, so no band's spins are split.", "Coordinates of k are in the reciprocal axes of the conventional cell.", "The remaining notes are on the crystal's structure and ground state.", "The gap in r²SCAN is typically 20 to 30% too narrow, by our tests."], "values": {"r²SCAN_gap_without_the_coupling_eV": 2.04, "r²SCAN_gap_with_the_coupling_eV": 2.04, "valence_top_at": "near k = (0.21, 0.37, −0.25)", "conduction_bottom_at": "near k = (1, 0.17, 0)", "valence_spin_splitting_meV": 0, "valence_spin_splitting_coefficient_α_eV_Å": 0, "conduction_spin_splitting_meV": 0, "conduction_spin_splitting_coefficient_α_eV_Å": 0}, "structure": {"cell": {"a": 15.144, "b": 6.547, "c": 6.758, "beta": 114.21}, "sites": [["Mg", "4e", 0, 0.0335, 0.25], ["Mg", "4e", 0, 0.5399, 0.25], ["Mg", "8f", 0.2341, 0.5066, 0.9197], ["Pd", "8f", 0.1223, 0.2739, 0.5711], ["H", "8f", 0.014, 0.1993, 0.5772], ["H", "8f", 0.123, 0.4714, 0.0515], ["H", "8f", 0.1381, 0.1354, 0.3757], ["H", "8f", 0.2213, 0.2067, 0.8077]], "relaxed_in": "r²SCAN", "starting_structure": "a guess, made by putting other elements into another crystal's structure, and relaxing or resizing it with learned potentials"}, "ground_state": {"method": "r²SCAN", "program": "dft", "energy_above_hull_meV_per_atom": 28, "magnetic_order": "none"}, "notes_on_the_results": {"notes": ["Without the coupling, neither edge is a threefold level that lies clear of the other bands, so no split-off energy is given."]}, "run_times": {"this_property": ["r²SCAN+SOC single point with band energies (28 atoms, 32 k-points, with a search for the band edges over many further k-points): 36 s on 16 vCPUs (Intel Xeon)."]}}